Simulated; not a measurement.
{"material": "Mo3Ni2N", "space_group": "P4_132 (213)", "method": "Plane-wave PAW DFT in our DFT code, on a perfect, fully ordered crystal, which may really be disordered, or stable only at another pressure or temperature. The main method, r²SCAN, relaxed it at 0 K within its space group, and searched its primitive cell for a lower electronic or magnetic state. Its Fermi surface is in r²SCAN, PBEsol, LAK (the meta-GGA of Lebeda, Aschebrock and Kümmel), HSE06 and r²SCAN with spin–orbit coupling, all from that structure and any moments, with no further search. Spin–orbit coupling is left out unless it's named. The interpolated bands were cut into sheets at a row of energies, for a thermal mean at 295 K, and Chambers's formula was summed over the electrons' semiclassical orbits on them, without magnetic breakdown. Except in any section on phonons, the scattering isn't calculated. Every state is assumed to have either the same mean free path λ or the same relaxation time, whose size then cancels from the weak-field Hall coefficient. In r²SCAN with spin–orbit coupling the sheets are the program's coarser ones, since the run with the usual ones failed. The Hall tensors for assumed scattering in r²SCAN with spin–orbit coupling, at 295 K, and any bands' parts of them, come instead from further runs, in which our own code summed the weak-field limit of Chambers's formula over the sheets' triangles, with no orbits. Those sheets were cut at the usual accuracy.", "definitions": "The Hall tensor R is that of E = (R B) × J, and is negative for electrons. Its mean is a third of its trace. The Hall density is 1/|eR|, from that mean, and counts the carriers only for a single round pocket. ρλ is the resistivity times an equal path, and its mean is that of the mean conductivity. The Hall mobility is the size of the mean R over the mean resistivity, so in an anisotropic metal it mixes directions. It's left out where the anisotropy is extreme, or puts it above the mobility for every choice of axes. The ballistic conductance is per area of the named plane. x lies along a, y in the plane of a and b, and z at right angles to both.", "tests": "Our tests, as shares of a Hall tensor's largest component (or of 0.5e-10 m³/C, if that is more), for assumed scattering: in the main method, finer meshes and sheets moved about 4,000 metals' tensors at 0 K by a median 0.3%, about one in 100 by over 10%, and the worst by 56%. Our own sum over the triangles stands in for the orbits where the usual sheets failed, where ρλ differs over tenfold between directions, or where the tensors at 0 and 295 K lie very far apart. In PBEsol, VASP with BoltzTraP2 repeated 131 cells of up to 8 atoms within a median 2.5% for equal paths and 5% for equal times, though a tenth were over about 20% off, and the worst 73%. The finer settings moved the mean transverse magnetoresistance at 100 T nm by a median 0.3% of itself and up to 20%, where it's over 0.001%. HSE06's k-mesh is twice as coarse as the others', and neither it nor the phonons' meshes were tested.", "lab_check": "Our Hall coefficients missed their lab check, which was fixed beforehand for equal paths. In 15 nonmagnetic compounds at room temperature, two of them silicides and none an aluminide, the main method's differed from the measured ones by a median 59%, with one sign wrong, and 5 of 14 elements' signs were wrong too. For equal times the compounds' differed by 57%, with no sign wrong. With the phonons' own scattering they differed by 39%, with no sign wrong, in the 14 that gave a value. Most of the measurements are of films or were read off figures, and three doubtful ones were left out. Other studies of three of our worst misses, which we looked for only afterwards, differ from those used by up to tenfold and lie nearer to ours, so these figures may overstate our errors up to twofold.", "series": ["Crystals in P4_132 with 12 Mo, 4 N and 8 X in the primitive cell: Hall coefficients"], "doubts": ["Some of these results are doubtful; see the notes after them."], "with_the_phonons'_scattering": "Its phonons weren't calculated, so its stability is unchecked too.", "Hall_coefficient_at_295_K_for_assumed_scattering_1e-10_m3_C": {"r²SCAN": {"equal_mean_free_paths": 1.16, "equal_relaxation_times": 1.7}, "PBEsol": {"equal_mean_free_paths": 0.743, "equal_relaxation_times": 2.19}, "LAK": {"equal_mean_free_paths": 2.45, "equal_relaxation_times": 2.37}, "HSE06": {"equal_mean_free_paths": 4.25, "equal_relaxation_times": 1.02}, "r²SCAN with spin–orbit coupling": {"equal_mean_free_paths": 3.49, "equal_relaxation_times": 2.93}}, "its_mean_for_equal_paths": {"sign": "All 5 methods with a value have it positive, though they share that assumption.", "range_across_methods_1e-10_m3_C": 3.51, "as_percent_of_their_mean_size": 150.0}, "from_that_mean": {"r²SCAN": {"sign": "as of holes", "Hall_density_1e22_per_cm3": 5.4, "Hall_density_per_atom": 0.65, "Hall_mobility_for_each_nm_of_path_cm2_V_s": 0.284}, "PBEsol": {"sign": "as of holes", "Hall_density_1e22_per_cm3": 8.4, "Hall_density_per_atom": 1.01, "Hall_mobility_for_each_nm_of_path_cm2_V_s": 0.194}, "LAK": {"sign": "as of holes", "Hall_density_1e22_per_cm3": 2.55, "Hall_density_per_atom": 0.307, "Hall_mobility_for_each_nm_of_path_cm2_V_s": 0.571}, "HSE06": {"sign": "as of holes", "Hall_density_1e22_per_cm3": 1.47, "Hall_density_per_atom": 0.177, "Hall_mobility_for_each_nm_of_path_cm2_V_s": 0.997}, "r²SCAN with spin–orbit coupling": {"sign": "as of holes", "Hall_density_1e22_per_cm3": 1.79, "Hall_density_per_atom": 0.215, "Hall_mobility_for_each_nm_of_path_cm2_V_s": 0.845}}, "by_band_in_r²SCAN_for_equal_paths": {"about": "The bands near the Fermi level, upwards in energy, but for those with next to no part. Two that a screw axis sticks together on a face of the zone count as one.", "bands": [{"percent_of_the_conductivity": 52.4, "part_of_the_mean_Hall_coefficient_1e-10_m3_C": 12.2}, {"percent_of_the_conductivity": 47.6, "part_of_the_mean_Hall_coefficient_1e-10_m3_C": -11.1}]}, "magnetoresistance": {"about": "The rise of the resistivity in a field, in % and to no finer than 0.001, for equal paths. It depends only on the field times the path. A mean is over fields and currents along x, y and z. These values have no lab check.", "transverse_mean": {"r²SCAN": {"100 T nm": 2.6, "1000 T nm": 65.0}, "PBEsol": {"100 T nm": 2.7, "1000 T nm": 64.0}, "LAK": {"100 T nm": 2.6, "1000 T nm": 68.0}, "HSE06": {"100 T nm": 2.5, "1000 T nm": 80.0}, "r²SCAN with spin–orbit coupling": {"100 T nm": 3.4, "1000 T nm": 73.0}}, "longitudinal_mean": {"r²SCAN": {"100 T nm": 1.6, "1000 T nm": 23.0}, "PBEsol": {"100 T nm": 1.6, "1000 T nm": 23.0}, "LAK": {"100 T nm": 1.5, "1000 T nm": 23.0}, "HSE06": {"100 T nm": 1.8, "1000 T nm": 31.0}, "r²SCAN with spin–orbit coupling": {"100 T nm": 1.6, "1000 T nm": 20.0}}}, "Fermi_surface": {"r²SCAN": {"rho_lambda_1e-16_ohm_m2": 40.7, "mean_speed_1e5_m_s": 1.91, "ballistic_conductance_1e15_S_m2": {"(001)": 0.192, "(110)": 0.177, "(111)": 0.185}}, "PBEsol": {"rho_lambda_1e-16_ohm_m2": 38.3, "mean_speed_1e5_m_s": 1.84, "ballistic_conductance_1e15_S_m2": {"(001)": 0.203, "(110)": 0.188, "(111)": 0.196}}, "LAK": {"rho_lambda_1e-16_ohm_m2": 42.9, "mean_speed_1e5_m_s": 1.87, "ballistic_conductance_1e15_S_m2": {"(001)": 0.182, "(110)": 0.168, "(111)": 0.175}}, "HSE06": {"rho_lambda_1e-16_ohm_m2": 42.6, "mean_speed_1e5_m_s": 2.54, "ballistic_conductance_1e15_S_m2": {"(001)": 0.186, "(110)": 0.169, "(111)": 0.173}}, "r²SCAN with spin–orbit coupling": {"rho_lambda_1e-16_ohm_m2": 41.3, "mean_speed_1e5_m_s": 1.88, "ballistic_conductance_1e15_S_m2": {"(001)": 0.189, "(110)": 0.174, "(111)": 0.182}}}, "at_0_K": {"Hall_coefficient_1e-10_m3_C": {"r²SCAN": {"equal_mean_free_paths": -0.026, "equal_relaxation_times": 0.022}, "LAK": {"equal_mean_free_paths": 3.18, "equal_relaxation_times": 2.75}, "HSE06": {"equal_mean_free_paths": 9.08, "equal_relaxation_times": 1.79}, "r²SCAN with spin–orbit coupling": {"equal_mean_free_paths": 0.047, "equal_relaxation_times": 2.23}}, "largest_change_of_a_component_with_finer_meshes_and_sheets_in_r²SCAN": {"equal_mean_free_paths": {"1e-10_m3_C": 0.032, "percent_of_the_largest_component": 110.0}, "equal_relaxation_times": {"1e-10_m3_C": 0.022, "percent_of_the_largest_component": 74.0}}}, "copper_calculated_likewise": {"Hall_coefficient_at_295_K_1e-10_m3_C": {"with_the_phonons'_scattering": {"r²SCAN": -0.399, "PBEsol": -0.389, "RPBE": -0.477}, "equal_mean_free_paths": {"r²SCAN": -0.357, "PBEsol": -0.358, "LAK": -0.35, "HSE06": -0.375}, "equal_relaxation_times": {"r²SCAN": -0.452, "PBEsol": -0.453, "LAK": -0.444, "HSE06": -0.472}}, "transverse_magnetoresistance_at_100_T_nm_percent": {"r²SCAN": 0.027, "PBEsol": 0.027, "LAK": 0.027, "HSE06": 0.028}}, "structure_in_r²SCAN": {"conventional_cell": {"lengths_A": [6.6094, 6.6094, 6.6094], "angles_deg": [90.0, 90.0, 90.0]}, "primitive_vectors_A": [[6.6094, 0.0, 0.0], [0.0, 6.6094, 0.0], [0.0, 0.0, 6.6094]], "fractional_sites": [["Mo", 0.125, 0.2004, 0.4504], ["Mo", 0.375, 0.7996, 0.9504], ["Mo", 0.875, 0.7004, 0.0496], ["Mo", 0.625, 0.2996, 0.5496], ["Mo", 0.4504, 0.125, 0.2004], ["Mo", 0.9504, 0.375, 0.7996], ["Mo", 0.0496, 0.875, 0.7004], ["Mo", 0.5496, 0.625, 0.2996], ["Mo", 0.2004, 0.4504, 0.125], ["Mo", 0.7996, 0.9504, 0.375], ["Mo", 0.7004, 0.0496, 0.875], ["Mo", 0.2996, 0.5496, 0.625], ["Ni", 0.0667, 0.0667, 0.0667], ["Ni", 0.4333, 0.9333, 0.5667], ["Ni", 0.9333, 0.5667, 0.4333], ["Ni", 0.5667, 0.4333, 0.9333], ["Ni", 0.8167, 0.3167, 0.1833], ["Ni", 0.6833, 0.6833, 0.6833], ["Ni", 0.3167, 0.1833, 0.8167], ["Ni", 0.1833, 0.8167, 0.3167], ["N", 0.375, 0.375, 0.375], ["N", 0.125, 0.625, 0.875], ["N", 0.625, 0.875, 0.125], ["N", 0.875, 0.125, 0.625]]}, "notes_on_the_results": {"doubts": ["In HSE06 the program warned of a possible lower state, with a gap or unpaired spins, though true metals can get that warning too. None was searched for.", "At 0 K, finer settings move r²SCAN's Hall tensor for equal paths by over 5% of its largest component.", "In r²SCAN its bands' parts of the mean Hall coefficient for equal paths nearly cancel, so unequal scattering could change even its sign.", "In r²SCAN with spin–orbit coupling the Hall tensor's terms change sharply with energy, which our row of energies may not resolve, so at 295 K it may be 10% off or more."]}, "run_times": ["r²SCAN relaxation of the crystal, with a search for lower electronic states, in our DFT code (24 atoms): 304 s on 32 vCPUs (Intel Xeon).", "r²SCAN Fermi sheets at 295 K, with their orbits in a magnetic field, in our DFT code (24 atoms): 147 s on 16 vCPUs (Intel Xeon).", "r²SCAN Fermi sheets at 0 K, with their orbits in a magnetic field, in our DFT code, 2 runs (24 atoms): 34 to 64 s each on 16 vCPUs (AMD EPYC).", "PBEsol Fermi sheets at 295 K, with their orbits in a magnetic field, in our DFT code (24 atoms): 133 s on 16 vCPUs (Intel Xeon).", "LAK Fermi sheets at 295 K, with their orbits in a magnetic field, in our DFT code (24 atoms): 182 s on 16 vCPUs (AMD EPYC 9755).", "LAK Fermi sheets at 0 K, with their orbits in a magnetic field, in our DFT code (24 atoms): 33 s on 16 vCPUs (AMD EPYC).", "HSE06 Fermi sheets at 295 K, with their orbits in a magnetic field, in our DFT code (24 atoms): 230 s on 16 vCPUs (AMD EPYC).", "HSE06 Fermi sheets at 0 K, with their orbits in a magnetic field, in our DFT code (24 atoms): 309 s on 16 vCPUs (Intel Xeon).", "r²SCAN with spin–orbit coupling Fermi sheets at 295 K, with their orbits in a magnetic field, in our DFT code, in which at least one calculation stopped for want of memory: 672 s on 16 vCPUs (AMD EPYC).", "r²SCAN with spin–orbit coupling Fermi sheets at 295 K, with their orbits in a magnetic field, in our DFT code (24 atoms): 584 s on 16 vCPUs (Intel Xeon).", "r²SCAN with spin–orbit coupling Fermi sheets at 0 K, with their orbits in a magnetic field, in our DFT code (24 atoms): 665 s on 16 vCPUs (Intel Xeon).", "r²SCAN with spin–orbit coupling Fermi sheets at 295 K, for the sum over their triangles, in our DFT code, in which at least one calculation stopped for want of memory: 580 s on 16 vCPUs (Intel Xeon).", "r²SCAN with spin–orbit coupling Fermi sheets at 295 K, for the sum over their triangles, in our DFT code (24 atoms): 882 s on 32 vCPUs (AMD EPYC)."]}